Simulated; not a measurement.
{"material": "amorphous Ca₀.₆La₀.₄O₁.₂ on Si", "family": "amorphous insulators on silicon, germanium and other cubic channels", "design": {"channel": "Si", "host": "Ca", "guest": "La", "share": 0.4, "nitrogen": 0}, "what": "one cell of amorphous Ca₀.₆La₀.₄O₁.₂", "formula": "Ca27La18O54", "method": "Quenched from the melt with the learned potential PET-MAD, which also gave the vibrations, and relaxed with its cell in r²SCAN (our DFT code). The gap with vibrations is from one snapshot, so its difference from the gap at rest is noisy. A gap is at Γ. It passes over one filled level for every 20 anions, and up to as many empty ones that are spread over fewer than ten atoms. The optical permittivity is from r²SCAN in VASP.", "check_against_measurements": {"summary": "This method failed its check, against internal photoemission from one group on 12 channels and photoemission from seven groups on silicon. Between channels, a change in the insulator's conduction edge over the channel's valence edge was 0.68 eV off (root mean square), where 0.5 was allowed and predicting no change gives 0.70. A change of insulator was 0.69 eV off for electrons, against 0.64, and 0.87 for holes, against 0.92. Without silica, both were about twice as far off as predicting no change. Against internal photoemission, the conduction edges of insulators other than silica lay 0.5 eV too low on silicon, on average, and 0.5 eV too high on germanium. Barriers for holes were 0.7 eV too high on average, and Al₂O₃'s and HfO₂'s on silicon 0.9 to 2.3 eV too high. Nine of the alloy channels weren't compared, SiGe among them. The channel's gap, which the barrier for electrons subtracts, is unchecked, as are the density, the permittivity and the bonds.", "properties": {}}, "caveats": ["By our own rule, a cell is partly crystallised if its cations' strongest Bragg peak is over half a perfect crystal's. Glassy ones have 0.15 to 0.4 of it, and some lie between.", "The hybrid's gaps of these glasses can miss those of real films by about 2 eV either way. Silica's is 9.9 eV against a measured 8.9 (Afanas'ev and Stesmans, 2000)."], "quench_ps": 13.8, "partly_crystallised": false, "density_g_cm3": 4.043, "optical_permittivity_zz": 3.484, "gap_ev": {"r2scan": 2.683, "hse06": 3.6, "dielectric_dependent_pbe0": 4.624, "dielectric_dependent_pbe0_with_vibrations": 4.39}, "cations": {"Ca": {"anions_around": 4.926, "median_bond_angstrom": 2.326}, "La": {"anions_around": 5.667, "median_bond_angstrom": 2.429}}, "largest_force_left_ev_angstrom": 0.039, "structure_from_learned_potential": {"lattice_angstrom": [[12.253, 0.0, 0.0], [0.0, 12.253, 0.0], [0.0, 0.0, 12.253]], "sites_fractional": [["O", 0.5558, 0.1409, 0.5234], ["Ca", 0.7304, 0.8654, 0.1627], ["Ca", 0.4768, 0.8969, 0.2019], ["O", 0.6108, 0.3862, 0.5378], ["O", 0.3734, 0.5402, 0.027], ["La", 0.6566, 0.0636, 0.9429], ["O", 0.0005, 0.8758, 0.4654], ["Ca", 0.2385, 0.1933, 0.2782], ["La", 0.9763, 0.1279, 0.805], ["O", 0.8647, 0.133, 0.2758], ["Ca", 0.4346, 0.8226, 0.9253], ["O", 0.3291, 0.1659, 0.4277], ["La", 0.217, 0.9923, 0.0834], ["O", 0.0779, 0.5931, 0.4212], ["O", 0.5542, 0.9437, 0.8452], ["Ca", 0.3411, 0.563, 0.8401], ["O", 0.6004, 0.2166, 0.2789], ["O", 0.4855, 0.4388, 0.796], ["Ca", 0.7482, 0.2867, 0.8647], ["O", 0.0223, 0.9703, 0.712], ["La", 0.4996, 0.3991, 0.9853], ["Ca", 0.237, 0.6882, 0.0658], ["O", 0.1835, 0.7845, 0.6613], ["O", 0.5564, 0.9357, 0.3649], ["La", 0.2311, 0.2436, 0.8973], ["O", 0.9824, 0.733, 0.2623], ["O", 0.1091, 0.2456, 0.7379], ["O", 0.8367, 0.4138, 0.2531], ["Ca", 0.119, 0.6309, 0.598], ["La", 0.9948, 0.3693, 0.6264], ["Ca", 0.8156, 0.7901, 0.8807], ["La", 0.2404, 0.432, 0.1264], ["O", 0.7791, 0.0691, 0.551], ["O", 0.1183, 0.314, 0.4852], ["O", 0.3591, 0.1942, 0.7703], ["O", 0.763, 0.6236, 0.3631], ["O", 0.8674, 0.2783, 0.7327], ["Ca", 0.5893, 0.7839, 0.7038], ["O", 0.1995, 0.6701, 0.8856], ["O", 0.5432, 0.681, 0.55], ["O", 0.387, 0.7827, 0.0945], ["La", 0.0526, 0.5569, 0.8961], ["Ca", 0.1437, 0.929, 0.561], ["O", 0.1012, 0.3824, 0.2565], ["La", 0.9858, 0.5333, 0.2507], ["Ca", 0.7043, 0.3175, 0.1716], ["Ca", 0.9723, 0.7704, 0.0846], ["O", 0.9842, 0.7488, 0.8956], ["Ca", 0.4547, 0.6233, 0.1728], ["La", 0.2343, 0.4544, 0.4172], ["O", 0.4351, 0.7095, 0.7774], ["Ca", 0.6304, 0.7612, 0.3978], ["O", 0.6209, 0.2464, 0.0136], ["O", 0.3531, 0.0519, 0.1971], ["Ca", 0.4875, 0.161, 0.1413], ["La", 0.1704, 0.7455, 0.3194], ["O", 0.2702, 0.5989, 0.2462], ["O", 0.8639, 0.3415, 0.4922], ["O", 0.788, 0.8855, 0.3482], ["O", 0.8983, 0.9401, 0.1152], ["Ca", 0.9586, 0.2797, 0.3464], ["Ca", 0.949, 0.1153, 0.0894], ["O", 0.5911, 0.7368, 0.2217], ["La", 0.1338, 0.8451, 0.8259], ["O", 0.5993, 0.4749, 0.13], ["Ca", 0.8921, 0.7362, 0.4107], ["O", 0.2885, 0.9363, 0.9013], ["Ca", 0.88, 0.9304, 0.6026], ["Ca", 0.4854, 0.5107, 0.6078], ["La", 0.2483, 0.2152, 0.5988], ["Ca", 0.7436, 0.4559, 0.4218], ["Ca", 0.7172, 0.6079, 0.1783], ["Ca", 0.7395, 0.2464, 0.5944], ["O", 0.4879, 0.915, 0.6228], ["O", 0.295, 0.5791, 0.5635], ["O", 0.146, 0.833, 0.1421], ["La", 0.4827, 0.2888, 0.4154], ["Ca", 0.3886, 0.0115, 0.7611], ["O", 0.3576, 0.28, 0.0492], ["O", 0.099, 0.0871, 0.2131], ["Ca", 0.4995, 0.2815, 0.6964], ["O", 0.3388, 0.3595, 0.2886], ["O", 0.7557, 0.8607, 0.7192], ["O", 0.0199, 0.5345, 0.7101], ["O", 0.3736, 0.3579, 0.5602], ["Ca", 0.6341, 0.025, 0.6616], ["La", 0.4106, 0.0025, 0.4656], ["O", 0.2758, 0.8491, 0.4376], ["O", 0.2805, 0.0305, 0.6147], ["O", 0.6003, 0.998, 0.1058], ["La", 0.697, 0.0656, 0.3754], ["O", 0.6424, 0.182, 0.7649], ["O", 0.1872, 0.4216, 0.9275], ["La", 0.9648, 0.9646, 0.2925], ["La", 0.3652, 0.7533, 0.5919], ["O", 0.7869, 0.7267, 0.0513], ["O", 0.0937, 0.114, 0.9596], ["O", 0.0717, 0.578, 0.088], ["O", 0.8367, 0.1464, 0.9422]]}, "structure_after_r2scan": {"lattice_angstrom": [[12.302, 0.164, -0.106], [0.164, 12.267, 0.138], [-0.106, 0.138, 12.105]], "sites_fractional": [["O", 0.5548, 0.1354, 0.5201], ["Ca", 0.7315, 0.8572, 0.1653], ["Ca", 0.4796, 0.8952, 0.2047], ["O", 0.6102, 0.3845, 0.5351], ["O", 0.3752, 0.5461, 0.0303], ["La", 0.6625, 0.0609, 0.9473], ["O", 0.0093, 0.8635, 0.4612], ["Ca", 0.2362, 0.2003, 0.2717], ["La", 0.9749, 0.1319, 0.8003], ["O", 0.8594, 0.1381, 0.268], ["Ca", 0.4379, 0.8207, 0.9292], ["O", 0.3257, 0.1727, 0.4259], ["La", 0.2202, 0.9911, 0.0884], ["O", 0.0743, 0.5917, 0.423], ["O", 0.5619, 0.9382, 0.8502], ["Ca", 0.3399, 0.5634, 0.8403], ["O", 0.5992, 0.2156, 0.2795], ["O", 0.4922, 0.4361, 0.8006], ["Ca", 0.7426, 0.288, 0.8612], ["O", 0.0195, 0.9746, 0.7047], ["La", 0.4993, 0.3989, 0.9936], ["Ca", 0.237, 0.6921, 0.067], ["O", 0.1848, 0.7906, 0.6627], ["O", 0.5569, 0.9313, 0.369], ["La", 0.2303, 0.246, 0.8979], ["O", 0.9768, 0.731, 0.2587], ["O", 0.1059, 0.25, 0.7368], ["O", 0.8374, 0.4174, 0.2466], ["Ca", 0.1162, 0.641, 0.5982], ["La", 0.9893, 0.3776, 0.6243], ["Ca", 0.8126, 0.787, 0.8753], ["La", 0.2417, 0.4371, 0.1264], ["O", 0.7815, 0.067, 0.55], ["O", 0.1148, 0.3209, 0.489], ["O", 0.359, 0.1934, 0.7732], ["O", 0.765, 0.6217, 0.3669], ["O", 0.8638, 0.2853, 0.7317], ["Ca", 0.5886, 0.7789, 0.7046], ["O", 0.2001, 0.6746, 0.8842], ["O", 0.5422, 0.6773, 0.5518], ["O", 0.3834, 0.7869, 0.1002], ["La", 0.0552, 0.5649, 0.8915], ["Ca", 0.1435, 0.9342, 0.5582], ["O", 0.1034, 0.375, 0.25], ["La", 0.9881, 0.5312, 0.2489], ["Ca", 0.7131, 0.3046, 0.1738], ["Ca", 0.9712, 0.7716, 0.0814], ["O", 0.9837, 0.7557, 0.892], ["Ca", 0.4542, 0.6243, 0.1793], ["La", 0.2353, 0.4579, 0.4217], ["O", 0.4367, 0.7088, 0.7821], ["Ca", 0.6329, 0.7575, 0.4033], ["O", 0.621, 0.2428, 0.0148], ["O", 0.3558, 0.0504, 0.2028], ["Ca", 0.4882, 0.1578, 0.1424], ["La", 0.1662, 0.7476, 0.3228], ["O", 0.2673, 0.6023, 0.25], ["O", 0.8623, 0.3372, 0.4876], ["O", 0.7908, 0.8831, 0.3525], ["O", 0.8915, 0.9406, 0.1116], ["Ca", 0.9592, 0.2775, 0.343], ["Ca", 0.9501, 0.1153, 0.0866], ["O", 0.5933, 0.733, 0.2234], ["La", 0.1336, 0.8525, 0.8264], ["O", 0.6028, 0.47, 0.1346], ["Ca", 0.8967, 0.7276, 0.413], ["O", 0.2907, 0.9374, 0.9036], ["Ca", 0.8806, 0.9228, 0.5968], ["Ca", 0.4878, 0.5088, 0.6093], ["La", 0.2475, 0.2175, 0.5988], ["Ca", 0.7403, 0.4532, 0.4169], ["Ca", 0.7195, 0.6009, 0.1784], ["Ca", 0.7402, 0.2431, 0.5924], ["O", 0.4859, 0.9133, 0.6241], ["O", 0.2912, 0.5839, 0.566], ["O", 0.1408, 0.8348, 0.1409], ["La", 0.4824, 0.2892, 0.4154], ["Ca", 0.39, 0.0104, 0.7618], ["O", 0.3533, 0.2789, 0.0549], ["O", 0.0987, 0.0845, 0.2184], ["Ca", 0.4984, 0.2794, 0.7022], ["O", 0.3417, 0.3683, 0.2903], ["O", 0.7548, 0.852, 0.7079], ["O", 0.0129, 0.544, 0.7045], ["O", 0.3739, 0.3599, 0.5622], ["Ca", 0.6353, 0.0195, 0.66], ["La", 0.4071, 0.004, 0.461], ["O", 0.2751, 0.8521, 0.4364], ["O", 0.2791, 0.0322, 0.6141], ["O", 0.6023, 0.9969, 0.1127], ["La", 0.6932, 0.0617, 0.3741], ["O", 0.6457, 0.1761, 0.7635], ["O", 0.1944, 0.4287, 0.9202], ["La", 0.9606, 0.9628, 0.2904], ["La", 0.3648, 0.7544, 0.5943], ["O", 0.7876, 0.7216, 0.0487], ["O", 0.0952, 0.1156, 0.9592], ["O", 0.0742, 0.5795, 0.0865], ["O", 0.8386, 0.15, 0.9395]]}, "run_times": ["r²SCAN and HSE06 on the channel's crystal in our DFT code (8 atoms): 26 s on 16 vCPUs (Intel Xeon).", "melt, quench and vibrations of the glass with PET-MAD, 6 runs (99 atoms): 1,885 to 1,964 s each on 4 vCPUs (AMD EPYC).", "r²SCAN relaxation of the glass in our DFT code, 6 runs (99 atoms): 185 to 927 s each on 16 vCPUs (AMD EPYC, Intel Xeon).", "levels of the glass in our DFT code, once with HSE06 and twice with dielectric-dependent PBE0, 6 runs (99 atoms): 221 to 698 s each on 16 vCPUs (AMD EPYC).", "melt and quench of the insulator on the channel with PET-MAD, 10 runs (214 atoms): 634 to 1,375 s each on 16 vCPUs (AMD EPYC, Intel Xeon).", "r²SCAN relaxation of the stack in our DFT code, 10 runs (214 atoms): 192 to 502 s each on 16 vCPUs (AMD EPYC, Intel Xeon)."]}